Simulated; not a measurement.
{"formula": "CaYAgS3", "space_group": "Cmcm", "property": "spin–orbit splittings at the band edges", "method": {"name": "r²SCAN with spin–orbit coupling", "program": "dft", "known_error": "In our tests on 11 semiconductors with no atom heavier than tellurium, r²SCAN's split-off energies were typically 5% under the measured ones (in Carrier and Wei, arXiv:cond-mat/0403409), while its gaps are usually too narrow, and its spin splittings have had only one test against measurement (Sakano et al., arXiv:1205.3005)."}, "notes": ["The bands, and so the gap, were made self-consistent with spin–orbit coupling, with no atom moved.", "The crystal has an inversion, which with time reversal keeps every level twofold, so no band's spins are split.", "Coordinates of k are in the reciprocal axes of the conventional cell.", "The remaining notes are on the crystal's structure and ground state.", "r²SCAN puts Cu's and Ag's filled d levels too high, so such a compound's gap is typically 0.6 to 1.1 eV too narrow, and can close."], "values": {"r²SCAN_gap_without_the_coupling_eV": 2.02, "r²SCAN_gap_with_the_coupling_eV": 2.02, "valence_top_at": "Γ", "conduction_bottom_at": "zone-boundary point k = (0, 1, 0)", "valence_spin_splitting_meV": 0, "valence_spin_splitting_coefficient_α_eV_Å": 0, "conduction_spin_splitting_meV": 0, "conduction_spin_splitting_coefficient_α_eV_Å": 0}, "structure": {"cell": {"a": 3.939, "b": 12.929, "c": 10.362}, "sites": [["Ag", "4c", 0, 0.4788, 0.25], ["Ca", "4c", 0, 0.7569, 0.25], ["Y", "4a", 0, 0, 0], ["S", "4c", 0, 0.0999, 0.25], ["S", "8f", 0, 0.3588, 0.0637]], "relaxed_in": "r²SCAN", "starting_structure": "a calculated one from the Alexandria database"}, "ground_state": {"method": "r²SCAN", "program": "dft", "energy_above_hull_meV_per_atom": 87, "magnetic_order": "none"}, "notes_on_the_results": {"notes": ["Without the coupling, the valence edge at Γ has three levels within 235 meV. With it, the second pair of levels there lies 115 meV lower than the first, and the third 236 meV lower. The closest fit to one threefold level has a split-off energy of 23 meV. That doesn't count as a value, since unrelated levels can fit so small an energy by chance.", "Without the coupling, the conduction edge isn't a threefold level that lies clear of the other bands, so it gets no split-off energy."]}, "run_times": {"this_property": ["r²SCAN+SOC single point with band energies (12 atoms, 48 k-points, with a search for the band edges over many further k-points): 10 s on 16 vCPUs (AMD EPYC)."]}}